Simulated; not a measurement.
{"formula": "SiI3", "space_group": "R-3", "property": "band gap", "method": {"name": "HSE06, without phonons or spin–orbit coupling, but for the values that name the coupling", "program": "dft", "known_error": ""}, "notes": ["HSE06's band edges were sought on its k-mesh, at points where the ground state's bands lie at or near their edges, and where its own levels pointed to a narrower gap. So a place that symmetry doesn't fix is usually taken from those bands, and is only rough.", "The change that spin–orbit coupling makes to the gap is from HSE06 made self-consistent with it.", "Coordinates of k are in the reciprocal axes of the conventional cell."], "values": {"band_gap_eV": 3.69, "gap_type": "indirect", "valence_top_at": "zone-boundary point k = (0, 0.5, 1)", "conduction_bottom_at": "near k = (0.33, 0.33, 0.19)", "least_direct_gap_eV": 3.79, "least_direct_gap_at": "near k = (0.33, 0.33, 0.19)", "band_gap_with_spin_orbit_eV": 3.53, "least_direct_gap_with_spin_orbit_eV": 3.61}, "structure": {"cell": {"a": 7.158, "c": 22.121}, "sites": [["Si", "6c", 0, 0, 0.0528], ["I", "18f", 0.0057, 0.3286, 0.086]], "relaxed_in": "r²SCAN+rVV10", "starting_structure": "a measured one from the Crystallography Open Database"}, "ground_state": {"method": "r²SCAN+rVV10", "program": "dft", "energy_above_hull_meV_per_atom": 0, "band_gap_eV": 3.12, "band_gap_with_spin_orbit_eV": 2.97, "magnetic_order": "none"}, "notes_on_the_results": {"notes": ["At their nearest, the two edges' k-points lie 0.30 Å⁻¹ apart."]}, "run_times": {"this_property": ["HSE06 single point with band energies, 2 runs (8 atoms, 16 k-points): 14 s (bands at 2 k-points) and 18 s (bands at 5 k-points) on 16 vCPUs (AMD EPYC).", "HSE06+SOC single point with band energies (8 atoms, 16 k-points, bands at 2 k-points): 92 s on 16 vCPUs (AMD EPYC).", "Together these used 33 vCPU-minutes."]}}